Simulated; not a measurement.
{"formula": "SrRhSn", "space_group": "C2/m", "property": "orbital make-up of the electronic states", "method": {"name": "r²SCAN, with Löwdin's projections of the states", "program": "our DFT code", "known_error": "In our tests on 61 crystals, our DFT code and VASP agreed within 0.05 eV on a centre and 1 point on a share nine times in ten, but another choice of orbitals often changes a share by 10 to 60% of itself, and typically moves a centre by 0.1 eV, or by 0.3 for an early metal's d and 0.7 for a metal's p."}, "notes": ["Our DFT code projects the states on free atoms' orbitals, made orthogonal by Löwdin's method, and our own script averages over energy, so counts and shares are approximate.", "A shell's centre is the mean energy of the middle 80% of its filled states, over all its element's atoms, and its marks are the means around their 10% and 90% points. Its count includes its share of the bonds, so a formally empty shell has one too.", "Energies are from the Fermi level, and states are counted down to −12 eV, or −17 for Sn 5s and Sn 5p. A shell may have gaps between its marks, so its centre is a mean and needn't be a level. Weight in a distant band can pull a mark far out, and the centre too.", "Densities of states are of both spins, and are converged to about 5%, except beside narrow peaks and in dips. Those at the Fermi level are averaged over about 0.1 eV, so beside a steep edge they take in its tail.", "The rest of the states lies in shells that aren't named, such as most elements' outer s, or in no orbital, as between the atoms. Most metals' empty p shells aren't projected on, so their neighbours' counts and shares take in part of that weight.", "The empty d shell of Sr is projected on for the shares, and not for the counts.", "The d shell of Sr is wide enough to take in part of the neighbours' states, so its weight at the Fermi level can be too high.", "These states are calculated without spin–orbit coupling, which would split Sn 5p."], "caution": "The crystal's structure or ground state is in some doubt; see the notes after the results.", "values": {"filled_shells": {"Rh 4d": {"electrons_per_atom": 8.7, "centre_eV": -2.0, "lower_mark_eV": -3.5, "upper_mark_eV": -0.9}, "Sn 5s": {"electrons_per_atom": 1.6, "centre_eV": -7.37, "lower_mark_eV": -8.4, "upper_mark_eV": -3.5}, "Sn 5p": {"electrons_per_atom": 3.1, "centre_eV": -2.29, "lower_mark_eV": -3.9, "upper_mark_eV": -0.5}}, "states_at_the_fermi_level_per_eV_per_atom": 0.41, "mean_states_per_eV_per_atom_in_ranges_from_the_fermi_level": {"−1.5 to 0 eV": 0.89, "−0.3 to 0 eV": 0.43, "0 to 0.3 eV": 0.48, "0 to 1.5 eV": 0.43}, "shares_at_the_fermi_level_percent": {"Rh 4d": 40, "Sn 5p": 34, "Sr 4d": 17, "Sn 5s": 2, "the rest": 7}, "states_at_the_fermi_level_per_eV_per_atom_of_its_element": {"Sr 4d": 0.21, "Rh 4d": 0.49, "Sn 5s": 0.021, "Sn 5p": 0.42}}, "structure": {"cell": {"a": 12.127, "b": 4.61, "c": 5.71, "beta": 100.04}, "sites": [["Sr", "4i", 0.1214, 0, 0.3252], ["Rh", "4i", 0.202, 0, 0.8738], ["Sn", "4i", 0.3997, 0, 0.1663]], "relaxed_in": "r²SCAN", "starting_structure": "a calculated one from the Alexandria database"}, "ground_state": {"method": "r²SCAN", "program": "our DFT code", "energy_above_hull_meV_per_atom": 30, "magnetic_order": "none"}, "notes_on_the_results": {"notes": ["Within 1.5 eV of the Fermi level the density of states, per eV and atom and averaged over about 0.1 eV, is highest (2.00) at the lower end of that range. Within 1.5 eV of the Fermi level it is lowest (0.28) at +0.50 eV.", "The remaining notes are on the crystal's structure and ground state.", "Another structure of this formula, one from Alexandria in space group P4/nmm, lies 9 meV per atom below the crystal."]}, "run_times": {"this_property": ["Our DFT code, r²SCAN single point with density of states, 2 runs (6 atoms, 448 k-points, 2,700-point k-mesh for the density of states): 22 to 59 s each on 16 vCPUs.", "Of these, the runs added for the analysis of the shells (methods run: r²SCAN) used 16 vCPU-minutes.", "Of these, the runs added for the analysis of the Fermi level (methods run: r²SCAN) used 5.9 vCPU-minutes.", "A calculation may also rest on runs that weren't added for it."]}}